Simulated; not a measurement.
{"formula": "C8H4FNO2", "space_group": "P2_1/c", "property": "orbital make-up of the electronic states", "method": {"name": "r²SCAN+rVV10, with Löwdin's projections of the states", "program": "our DFT code", "known_error": "In our tests on 61 crystals, our DFT code and VASP agreed within 0.05 eV on a centre and 1 point on a share nine times in ten, but another choice of orbitals often changes a share by 10 to 60% of itself, and typically moves a centre by 0.1 eV, or by 0.3 for an early metal's d and 0.7 for a metal's p."}, "notes": ["Our DFT code projects the states on free atoms' orbitals, made orthogonal by Löwdin's method, and our own script averages over energy, so counts and shares are approximate.", "A shell's centre is the mean energy of the middle 80% of its filled states, over all its element's atoms, and its marks are the means around their 10% and 90% points. Its count includes its share of the bonds, so a formally empty shell has one too.", "Energies are from the valence-band top, and states are counted down to −12 eV. A shell may have gaps between its marks, so its centre is a mean and needn't be a level. Weight in a distant band can pull a mark far out, and the centre too.", "The shares of the highest filled and the lowest empty state are means over any states that are degenerate with them. Those within 0.3 eV can differ, since a flatter band nearby can outweigh that state.", "The rest of the states lies in shells that aren't named, such as most elements' outer s, or in no orbital, as between the atoms."], "caution": "Some of these results are doubtful; see the notes after them.", "values": {"filled_shells": {"C 2p": {"electrons_per_atom": 2.5, "centre_eV": -5.09, "lower_mark_eV": -9.3, "upper_mark_eV": -0.8}, "H 1s": {"electrons_per_atom": 0.6, "centre_eV": -5.96, "lower_mark_eV": -9.8, "upper_mark_eV": -3.4}, "O 2p": {"electrons_per_atom": 4.6, "centre_eV": -3.9, "lower_mark_eV": -7.1, "upper_mark_eV": -0.5}, "N 2p": {"electrons_per_atom": 3.6, "centre_eV": -6.04, "lower_mark_eV": -10.1, "upper_mark_eV": -0.8}, "F 2p": {"electrons_per_atom": 5.3, "centre_eV": -5.92, "lower_mark_eV": -9.2, "upper_mark_eV": -3.1}}, "shares_within_0.3_eV_of_the_valence_band_top_percent": {"C 2p": 64, "N 2p": 18, "O 2p": 12, "F 2p": 4, "the rest": 1}, "shares_within_0.3_eV_of_the_conduction_band_bottom_percent": {"C 2p": 63, "O 2p": 32, "N 2p": 2, "the rest": 3}, "shares_of_the_highest_filled_state_percent": {"C 2p": 62, "N 2p": 25, "O 2p": 9, "F 2p": 3, "the rest": 1}, "shares_of_the_lowest_empty_state_percent": {"C 2p": 62, "O 2p": 31, "N 2p": 4, "the rest": 3}}, "structure": {"cell": {"a": 3.664, "b": 12.018, "c": 14.712, "beta": 89.02}, "sites": [["C", "4e", 0.009, 0.2164, 0.0677], ["C", "4e", 0.0173, 0.6782, 0.8915], ["C", "4e", 0.1185, 0.1622, 0.6941], ["C", "4e", 0.1679, 0.7252, 0.52], ["C", "4e", 0.1619, 0.1267, 0.1133], ["C", "4e", 0.2767, 0.2502, 0.7401], ["C", "4e", 0.2952, 0.1447, 0.2], ["C", "4e", 0.307, 0.6518, 0.0242], ["H", "4e", 0.1745, 0.0449, 0.0822], ["H", "4e", 0.2783, 0.5233, 0.928], ["H", "4e", 0.3859, 0.2357, 0.807], ["H", "4e", 0.4188, 0.0775, 0.2373], ["O", "4e", 0.2168, 0.6578, 0.5797], ["O", "4e", 0.4913, 0.6114, 0.0843], ["N", "4e", 0.1926, 0.6013, 0.9473], ["F", "4e", 0.0978, 0.0608, 0.7322]], "relaxed_in": "r²SCAN+rVV10", "starting_structure": "a measured one from the Crystallography Open Database"}, "ground_state": {"method": "r²SCAN+rVV10", "program": "our DFT code", "energy_above_hull_meV_per_atom": 299, "magnetic_order": "none"}, "notes_on_the_results": {"notes": ["What a shell has below the lowest energy that is counted, as in the 2s bands of N, O and F, is left out, so its count can be short. That limit may run through a band here, so the marks and centres of N 2p may depend on it.", "The remaining notes are on the crystal's structure and ground state.", "Its volume ends 5% smaller than in the measured structure from which it began. The calculation leaves out thermal and zero-point expansion.", "In our tests on crystals of molecules, so narrow a gap in r²SCAN+rVV10 was typically 25 to 40% narrower than HSE06's, which may itself be too narrow."]}, "run_times": {"this_property": ["Our DFT code, r²SCAN+rVV10 single point with density of states (64 atoms, 63 k-points, 300-point k-mesh for the density of states): 3.2 min on 16 vCPUs (Intel Xeon)."]}}